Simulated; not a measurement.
{"subject": "Diffusion of one Pb adatom on Rh(111)", "series": ["Adatoms on Rh(111), in which the adatom changes", "Pb adatoms on metals' close-packed faces, in which the substrate's metal changes"], "substrate": "The cell has Rh₆₄ and one adatom, in 10.69 × 10.69 Å at 60°, and is 22.1 Å high. It was cut from the fcc crystal (a = 3.780 Å in PBEsol), with close-packed rows along x, and its lowest 32 atoms are held. The clean slab was relaxed in each semilocal method, also from one random shake, which found nothing lower by over 0.02 eV. No other reconstruction was tried, whatever the real face does.", "method": {"PBEsol": "Plane-wave PAW in the DFT code, with a cutoff of 420 eV (the middle of a smooth one), 3 × 3 k-points centred on Γ, Gaussian smearing of 0.15 eV extrapolated to zero, and a dipole correction. Sites and saddles were run without spin, unless a test of each found a lower magnetic state. Each site and saddle is converged to 0.03 eV/Å on DFT's own forces, and each saddle's DFT curvature along its path is negative or nearly zero, unless a doubt says otherwise. Forces had an SCF tolerance of 1e-6 eV an atom, which is looser than the default. Each energy had the default, and the program's search for lower electronic states. In a magnetic slab that search keeps the order of the slab's moments.", "r²SCAN+rVV10": "Converged in the same way at its own lattice constant (+0.2%), with a cutoff of 450 eV. Its points began at PBEsol's, and it had no search of its own for other sites or paths.", "RPBE": "Converged in the same way at its own lattice constant (+1.9%), with a cutoff of 420 eV. Its points began at PBEsol's, and it had no search of its own for other sites or paths.", "search": "The learned potential PET-MAD-S v1.6.0, corrected to this case's 9 PBEsol points, proposed the structures. From 6 unlike places it found 2 sites and traced 1 path between sites, and 4 exchanges with one surface atom, of which DFT followed the lowest if it came within about 0.6 eV of the hops. Every energy here is DFT's, but which sites a saddle joins, and the stability of each point in other directions, rest on that corrected potential. An exchange that DFT didn't follow can still end far below the adatom's lowest site.", "left_out": "The energies have no zero-point or thermal part, and no spin–orbit coupling. The cell is neutral, and the surface has no defects but those named."}, "known_errors": ["Against 87 measured barriers on flat faces, mostly of metals, r²SCAN+rVV10's median error is 26% (0.08 eV), more often too high than too low, which misses our mark of 20%. Between cases that share an adatom or a substrate and differ by over 0.1 eV, it has the right order in 169 of 186 pairs, with a mean error of 47% of the mean difference. The measurements have errors too, and those of different laboratories sometimes differ severalfold. On the 67 that all three have, the median errors are 25% in r²SCAN+rVV10, 26% in PBEsol and 19% in RPBE.", "Against 26 measured adsorption energies of metal atoms, nearly all on metals, r²SCAN+rVV10's median error is 26% (0.53 eV; always guessing the measured median gives 15%), and it binds too strongly in 21. That misses our mark of 10%.", "A harder search from other starts, begun on another potential, was made for 24 random cases of this sort. It changed none of 31 barriers by over 0.03 eV, and 2 more had a value in only one of the searches. Rearranged structures are only met by chance, and it met one over 0.1 eV below the usual search's lowest in 1 of those cases. In one its lowest site was 1.6 eV (20%) higher.", "In 15 random cases on flat metals, two more layers with a finer k-mesh and more vacuum changed barriers by a mean of 0.01 eV (2% of their mean size) and at most 0.03 eV, and adsorption energies by a mean of 0.04 eV (1% or less of their mean size) and at most 0.14 eV. In 1 case the larger cell gave no barrier. In one more the two cells' lowest sites were unlike structures, 2.8 eV apart.", "In 11 random cases on flat metals, a wider cell changed barriers by a mean of 0.01 eV (3% of their mean size) and at most 0.07 eV, and adsorption energies by a mean of 0.04 eV (1% of their mean size) and at most 0.11 eV. In one more the two cells' lowest sites were unlike structures, 1.1 eV apart."], "meanings": "An adsorption energy is from the clean slab and the free atom, and is negative where the atom binds. A barrier for hopping is the highest saddle on the lowest route that was found from the adatom's lowest site to a copy of it, less that site's energy. A structure counts as rearranged, and not as a site, if an atom of the slab has left its place, or if the adatom lies over 2 Å below where it would touch the slab from above (by covalent radii).", "doubts": ["Some of these results are doubtful; see the notes after them."], "energies_eV": {"barrier for hopping, in the easiest direction": {"PBEsol": 0.084, "r²SCAN+rVV10": 0.091, "RPBE": 0.074}, "adsorption energy": {"PBEsol": -4.669, "r²SCAN+rVV10": -4.533, "RPBE": -3.745}}, "agreement_between_methods": ["The barrier for hopping spans 0.017 eV among these 3 methods, or 20% of their mean size.", "The adsorption energy spans 0.924 eV among these 3 methods, or 21% of their mean size.", "They agree on the sign of each energy that more than one of them gives."], "rates_per_second": {"about": "At 25, 100, 250 and 400 °C, for crossing one copy of that saddle from the site that its barrier counts from, by transition-state theory with no tunnelling or recrossing. Every method takes PBEsol's prefactors, which treat the adatom alone, on a held slab, as a quantum harmonic oscillator. The prefactors haven't been checked against measurements, and an error of 0.1 eV in a barrier changes a rate 49-fold at 25 °C and 5.6-fold at 400 °C.", "hopping, in the easiest direction": {"prefactor": "9.0e11, 9.0e11, 9.0e11, 9.0e11 (from vibrations of 1.3, 1.3 and 3.5 THz at the site, and 1.7 and 3.5 THz across the saddle)", "note": "The barrier is under 3 kT from 25 °C in RPBE, and from 100 °C in PBEsol and r²SCAN+rVV10. The motion is then no longer by separate hops, and the rate is only a scale.", "PBEsol": "3.4e10, 6.6e10, 1.4e11, 2.1e11", "r²SCAN+rVV10": "2.6e10, 5.3e10, 1.2e11, 1.9e11", "RPBE": "5.0e10, 9.0e10, 1.7e11, 2.5e11", "fastest_over_slowest": "1.9, 1.7, 1.5, 1.3"}}, "routes_in_PBEsol": {"barrier for hopping, in the easiest direction": "Routes of this height span the whole plane. On the corrected potential one of them has 2 moves, of 1.5 and 1.5 Å, and advances by (-2.7, 0.0) Å."}, "sites_and_saddles_in_PBEsol": {"lowest site": {"place": "an fcc hollow (above no atom of the second layer)", "nearest_neighbours_A": "3 Rh at 2.73", "height_over_the_clean_slab's_outermost_atom_A": 2.26, "most_displaced_atom_of_the_slab": "Rh, by 0.04 Å", "adatom's_Bader_charge_e": 0.52, "adatom's_Hirshfeld_moment_muB": 0.0, "change_in_the_work_function_eV": -0.52, "atoms_around_the_adatom_A": "Pb 0.00 0.00 0.00; Rh -1.36 -0.78 -2.23; Rh 0.00 1.57 -2.23; Rh 1.36 -0.78 -2.23; Rh -2.68 1.55 -2.24; Rh 0.00 -3.10 -2.24; Rh 2.69 1.55 -2.24"}, "saddle of the hop": {"energy_over_the_lowest_site_eV": 0.084, "place": "a bridge", "nearest_neighbours_A": "2 Rh at 2.66", "height_over_the_clean_slab's_outermost_atom_A": 2.27, "most_displaced_atom_of_the_slab": "Rh, by 0.06 Å", "adatom's_Bader_charge_e": 0.53, "adatom's_Hirshfeld_moment_muB": 0.0, "change_in_the_work_function_eV": -0.54, "adatom's_rough_share_of_the_motion_along_the_path": 0.98, "atoms_around_the_adatom_A": "Pb 0.00 0.00 0.00; Rh 1.39 -0.01 -2.26; Rh -1.39 -0.01 -2.26; Rh 0.00 2.30 -2.23; Rh 0.00 -2.33 -2.22; Rh 2.68 2.31 -2.26; Rh -2.68 2.31 -2.26; Rh 2.68 -2.33 -2.27; Rh -2.68 -2.33 -2.27"}, "other site 1": {"energy_over_the_lowest_site_eV": 0.002, "place": "an hcp hollow (above an atom of the second layer)", "nearest_neighbours_A": "3 Rh at 2.73", "height_over_the_clean_slab's_outermost_atom_A": 2.24, "most_displaced_atom_of_the_slab": "Rh, by 0.06 Å", "adatom's_Bader_charge_e": 0.52, "adatom's_Hirshfeld_moment_muB": 0.0, "change_in_the_work_function_eV": -0.52, "atoms_around_the_adatom_A": "Pb 0.00 0.00 0.00; Rh 0.00 -1.59 -2.21; Rh -1.38 0.80 -2.21; Rh 1.38 0.80 -2.21; Rh -2.68 -1.55 -2.23; Rh 0.00 3.10 -2.23; Rh 2.68 -1.55 -2.23"}}, "clean_surface": {"work_function_eV": {"PBEsol": 5.29, "r²SCAN+rVV10": 5.21, "RPBE": 4.95}, "top_layer's_d_band_centre_from_the_Fermi_level_eV": {"PBEsol": {"Rh": -1.87}}, "largest_Hirshfeld_moment_of_an_atom_muB": {"PBEsol": 0.0, "r²SCAN+rVV10": 0.5, "RPBE": 0.0}}, "free_atom": {"moment_muB": {"PBEsol": 2.0, "r²SCAN+rVV10": 2.0, "RPBE": 2.0}, "has_fractional_occupations_in": ["PBEsol"]}, "notes_on_the_results": {"doubts": ["The clean slab is magnetic in r²SCAN+rVV10 (up to 0.50 μB on an atom), but not in PBEsol and RPBE. That magnetism may be an error of the functional, which its values then carry."]}, "run_times": ["r²SCAN+rVV10 relaxation of a bulk metal in the DFT code (1 atoms): 9 s on 8 vCPUs (AMD EPYC).", "r²SCAN+rVV10 relaxation of a clean slab (64 atoms): 1,197 s on 16 vCPUs (AMD EPYC).", "PBEsol relaxation of a bulk metal in the DFT code (1 atoms): 8 s on 8 vCPUs (AMD EPYC).", "PBEsol relaxation of a clean slab, 2 runs (64 atoms): 31 to 162 s each on 16 vCPUs (AMD EPYC).", "search for sites and paths on the learned potential PET-MAD-S v1.6.0 (65 atoms): 139 s on 8 vCPUs (Intel Xeon).", "PBEsol single points that steer the search in the DFT code, 2 runs (65 atoms): 9 to 16 s each on one H100.", "search for sites and paths on the learned potential PET-MAD-S v1.6.0, corrected to the DFT points so far, 2 runs (65 atoms): 162 to 246 s each on 8 vCPUs (AMD EPYC).", "PBEsol points that settle a minimum, and its search for lower states, in the DFT code, 2 runs (65 atoms): 28 to 30 s each on one H100.", "PBEsol points that settle a saddle, and its search for lower states, in the DFT code (65 atoms): 34 s on one H100.", "PBEsol single point of a clean slab, with the search for lower states, in the DFT code (64 atoms): 168 s on 16 vCPUs (AMD EPYC).", "PBEsol states of a free atom in the DFT code (1 atoms): 67 s on 8 vCPUs (AMD EPYC).", "PBEsol single points for the adatom's vibrations in the DFT code, 2 runs (65 atoms): 19 to 40 s each on one H100.", "r²SCAN+rVV10 single point of a clean slab, with the search for lower states, in the DFT code (64 atoms): 282 s on 16 vCPUs (AMD EPYC).", "r²SCAN+rVV10 states of a free atom in the DFT code (1 atoms): 122 s on 8 vCPUs (AMD EPYC).", "r²SCAN+rVV10 points that settle a minimum, and its search for lower states, in the DFT code, 2 runs (65 atoms): 34 to 38 s each on one H100.", "r²SCAN+rVV10 points that settle a saddle, and its search for lower states, in the DFT code (65 atoms): 43 s on one H100.", "RPBE relaxation of a bulk metal in the DFT code (1 atoms): 8 s on 8 vCPUs (AMD EPYC).", "RPBE relaxation of a clean slab, 2 runs (64 atoms): 42 to 255 s each on 16 vCPUs (AMD EPYC).", "RPBE single point of a clean slab, with the search for lower states, in the DFT code (64 atoms): 211 s on 16 vCPUs (AMD EPYC).", "RPBE states of a free atom in the DFT code (1 atoms): 34 s on 8 vCPUs (AMD EPYC).", "RPBE points that settle a minimum, and its search for lower states, in the DFT code, 2 runs (65 atoms): 34 to 35 s each on one H100.", "RPBE points that settle a saddle, and its search for lower states, in the DFT code (65 atoms): 29 s on one H100."]}